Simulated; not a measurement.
{"formula": "Zr2VFe5B2", "space_group": "P4/mbm", "property": "magnetic ground state among collinear orders", "method": {"name": "r²SCAN", "program": "dft", "known_error": "On metals of V to Ni other than oxides and halides in our tests, it told rightly whether a magnet has a net moment or is an antiferromagnet in 82 of 96, made strong magnets' net moments 14% too large on average, and gave moments to 13 of 22 that have no magnetic order. Its competing phases and elements may have used any of our builds. Put on one zero, their energies agreed within 0.13 meV per atom in nine of ten, but about one magnetic run in fifty ended in another state."}, "notes": ["The moments are spins alone, and a site's is that within a sphere whose radius is about 0.4 of its atom's shortest bond.", "A label such as Fe1 counts that element's sites, in the structure's order.", "r²SCAN puts the magnetic metals Cr, Fe and Co too low in energy beside many of their compounds, so one that has been made can seem unstable, most of all where that element is among its competing phases.", "Plain r²SCAN's moments in the antiferromagnetic metals that we tested were about right where the measured ones are large, but 1 to 2 μB too high where those are about 2 μB or less. Plain r²SCAN also gives moments, small or large, to many metals that have no magnetic order."], "caution": "Some of these results are doubtful; see the notes after them.", "values": {"magnetic_order": "antiferromagnetic", "kind_of_order_is_decided_in_this_method": true, "net_moment_μB_per_formula_unit": 0.0, "site_moments_μB": {"Zr": [0.03, -0.03], "V": [1.14, -1.14], "Fe1": [0.83, -0.83], "Fe2": [1.75, -1.75, 1.7, -1.7]}, "list_of_orders": [{"order": "the ground state's order (spins opposed in all of the Fe2–V pairs at 2.52 Å, half of the Fe1–Fe2 pairs at 2.56 Å and none of the Fe1–Fe1 pairs at 3.07 Å)", "energy_meV_per_magnetic_atom": -0.1}, {"order": "spins opposed in all of the Fe2–V pairs at 2.52 Å, all of the Fe1–Fe2 pairs at 2.56 Å and none of the Fe1–Fe1 pairs at 3.07 Å", "energy_meV_per_magnetic_atom": 0}, {"order": "spins opposed in all of the Fe2–V pairs at 2.52 Å, none of the Fe1–Fe2 pairs at 2.56 Å and none of the Fe1–Fe1 pairs at 3.07 Å (0.9 μB on V and 0.6 to 1.5 μB on only 3/5 of the Fe)", "energy_meV_per_magnetic_atom": 37}]}, "structure": {"cell": {"a": 8.8, "c": 3.055}, "sites": [["Zr", "4g", 0.1743, 0.6743, 0], ["V", "2a", 0, 0, 0], ["Fe", "2c", 0, 0.5, 0.5], ["Fe", "8j", 0.0661, 0.2178, 0.5], ["B", "4g", 0.381, 0.881, 0]], "relaxed_in": "r²SCAN", "starting_structure": "a guess, made by putting other elements into a known structure and scaling its cell"}, "ground_state": {"method": "r²SCAN", "program": "dft", "energy_above_hull_meV_per_atom": 209}, "notes_on_the_results": {"notes": ["By their coarse meshes of k-points, the list's energies can be several meV off.", "Spins are opposed in all of the Fe2–V pairs at 2.52 Å and in half of the Fe1–Fe2 pairs at 2.55 Å.", "This is the lowest state found from 23 collinear starts. The list's distances and energies, per V or Fe atom, are from rougher runs with fewer k-points, on one structure close to the final one. With the two compared states relaxed and with the full k-points, this state lies 7.3 meV per V or Fe atom below the state without moments. The list leaves out further states, from +60 up."]}}